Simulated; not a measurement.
{"fragment": "Al(C2H5)3Cl", "formula": "AlC6H15Cl", "face": "NiAl(100)", "about": "Part of a network of reactions for the thermal atomic layer deposition of NiAl on itself. The slab was cut from the crystal at rev-vdW-DF2's lattice (a = 2.881 Å), and is 8.6 Å thick, with its lowest 57% of atoms held and Al outermost. In rev-vdW-DF2 its surface energy is 26% above that of the lowest face that was tried, (110), at chemical potentials midway between those of the film's equilibria with its two neighbouring solids. In rev-vdW-DF2's tests of this slab with Cl, CO and an adatom, a finer k-mesh than the energies' moved an energy of adsorption by up to 0.02 eV (1.4%), a wider cell (where the site was the same) by 0.007 eV (0.4%), and more held layers by 0.03 eV (1.9%), where the percentages are of those energies' mean size.", "method": "Plane-wave PAW DFT. rev-vdW-DF2 made the structures and vibrations, from starts that learned potentials proposed, and r²SCAN+rVV10, optB88-vdW and RPBE are single points on those structures. optB88-vdW is close kin to rev-vdW-DF2, so their agreement shows little, and RPBE has no dispersion, so it binds large fragments too weakly. A star marks what is adsorbed. Each fragment is alone in its cell on a clean face, where a film that grows is crowded and rough. Energies are electronic, with no zero-point energy unless they say so. The slab is Al48Ni36, with its lowest 48 atoms held, in a cell of 1.00 nm² by 30 Å, with a dipole correction. Its k-mesh is 2×2 shifted for structures and 3×3 shifted for energies, which are extrapolated from a Gaussian smearing of 0.2 eV. Each energy had a search for lower electronic states. rev-vdW-DF2's also tested for a magnet, and the other methods have spin only where it found one. Free molecules and solids were relaxed in rev-vdW-DF2 too, in cells and meshes of their own, and each method has one cutoff for them and the slab. Atoms count as bonded within 1.22 times the sum of their covalent radii plus 0.1 Å, and hollows of different stacking aren't told apart. Wavenumbers are with the slab held still, so by the reduced mass the stretch of a bond to one of its atoms is too low, by up to about half where that atom is much the lighter.", "search": "The learned potential PET-MAD relaxed 112 starts, which were made by docking it at random sites. It then tried 96 changes to the lowest. Another learned potential relaxed 144 more starts. DFT relaxed 5 of the proposed structures.", "known_errors": ["Against 9 binding energies of H, O and small molecules on Ru, Rh and Ir, derived from measurements, the mean absolute error was 0.33 eV (29% of the mean size) in rev-vdW-DF2, 0.49 (43%) in r²SCAN+rVV10, 0.33 (29%) in optB88-vdW and 0.29 (25%) in RPBE. In rev-vdW-DF2, all of them were too strong. RPBE's error is mostly that of NH₃ and two alkanes, which it binds too weakly or not at all. In rev-vdW-DF2, 7 differences between them of over 0.2 eV (0.61 on average) were 25% off, and 100% had the right sign. So rev-vdW-DF2 missed our pass mark (0.2 eV and 25%, with differences under 50% off and 85% right in sign). Trends between faces are barely tested. No measured case had a halogen, a precursor or a large ligand, or was on Mo or a compound.", "In all 26 whole reactions that were checked against tabulated enthalpies (of metal halides, carbonyls and RuO₄), all four methods put the way from the gaseous precursor to the film too far uphill, by a mean 1.6 to 1.9 eV a molecule (47% to 57% of the mean size). Their spread doesn't show this error, and how it's shared among the steps is unknown.", "A random 75 early fragments were searched again, about three times as hard and from another seed. In rev-vdW-DF2 that found a state over 0.1 eV lower (3% of a mean formation energy) in 6 of them, by at most 0.8 eV. The larger ones among them had had about 50 to 65 starts on PET-MAD, where later ones have 112."], "first_starts_that_became_something_else_on_PET-MAD": {"Al(C2H5)2Cl* + C2H5*": 33, "Al(C2H5)3* + Cl*": 8, "Al(C2H5)2* + C2H5* + Cl*": 7, "Al(C2H5)* + 2 C2H5* + Cl*": 3, "others": 2}, "formation_energy_eV": {"reaction": "Al(solid) + 6 CH4(g) + HCl(g) → Al(C2H5)3Cl* + 5 H2(g)", "rev-vdW-DF2": 0.97, "r²SCAN+rVV10": 1.16, "optB88-vdW": 0.57, "RPBE": 3.02, "range": "2.45 eV, 171% of their mean size (0.59 eV without RPBE)", "signs": "agree"}, "in_rev-vdW-DF2": {"bonded": "C to 1 Al; Cl to 1 Al", "bonds_to_the_slab_Å": {"C2–Al(s)": [2.08], "Cl23–Al(s)": [2.44]}, "own_bonds_Å": {"Al1–C2": 2.26, "C2–C5": 1.53, "Al1–C9": 1.97, "C9–C12": 1.53, "Al1–C16": 1.97, "C16–C19": 1.53, "Al1–Cl23": 2.32}, "bader_charge_e": -0.95, "bader_charges_e": {"Al1": 2.25, "C2": -0.8, "C5": 0.01, "C9": -0.66, "C12": 0.03, "C16": -0.66, "C19": 0.03, "Cl23": -0.89}, "work_function_eV": {"clean": 4.22, "with_it": 3.7}, "largest_move_of_a_slab_atom_Å": 0.18, "poses_and_their_eV_above_it_on_the_structures_mesh": [["C to 1 Al; Cl to 1 Al", 0.0], ["C to 1 Al; Cl to 1 Al", 0.04], ["C to 1 Al; Cl to 1 Al", 0.05], ["C to 1 Al; Cl to 1 Al", 0.25]], "structure_Å": "Al1 0.00 0.00 3.93; C2 -1.25 0.83 2.24; H3 -0.24 1.29 2.29; H4 -1.28 -0.27 2.29; C5 -2.33 1.56 3.04; H6 -2.33 2.63 2.79; H7 -3.32 1.15 2.79; H8 -2.22 1.48 4.14; C9 0.92 1.49 4.83; H10 1.71 1.04 5.46; H11 0.22 1.95 5.54; C12 1.53 2.57 3.92; H13 0.77 3.09 3.32; H14 2.25 2.14 3.20; H15 2.07 3.34 4.49; C16 -1.03 -1.42 4.83; H17 -1.73 -0.94 5.54; H18 -0.31 -1.97 5.46; C19 -1.79 -2.40 3.92; H20 -1.11 -2.90 3.21; H21 -2.30 -3.19 4.49; H22 -2.56 -1.89 3.32; Cl23 1.49 -1.00 2.47; Al(s) -1.32 0.88 0.16; Al(s) 1.18 -0.78 0.06"}, "run_times": ["a search for a fragment's poses with the learned potential PET-MAD (107 atoms): 932 s on 16 vCPUs (AMD EPYC).", "relaxations with a learned potential, and not DFT (107 atoms): 35 s on one shared H100.", "rev-vdW-DF2 relaxation of a slab, 6 runs (84 to 107 atoms): 53 to 678 s each on 16 vCPUs (AMD EPYC, Intel Xeon).", "rev-vdW-DF2 single point on a slab, with a search for lower electronic states, 3 runs (84 to 107 atoms): 39 to 334 s each on 16 vCPUs (AMD EPYC, Intel Xeon).", "r²SCAN+rVV10 single point on a slab, with a search for lower electronic states, 2 runs (84 to 107 atoms): 147 to 488 s each on 16 vCPUs (AMD EPYC, Intel Xeon).", "optB88-vdW single point on a slab, with a search for lower electronic states, 2 runs (84 to 107 atoms): 143 to 180 s each on 16 vCPUs (Intel Xeon).", "RPBE single point on a slab, with a search for lower electronic states, 2 runs (84 to 107 atoms): 36 to 40 s each on 16 vCPUs (AMD EPYC).", "rev-vdW-DF2 force constants of an adsorbate by finite differences in the DFT code, 4 runs (107 atoms): 549 to 1,219 s each on 16 vCPUs (AMD EPYC, Intel Xeon)."]}